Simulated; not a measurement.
{"formula": "NaLi2GdBi2", "space_group": "P-3m1", "property": "a calculation that gave no result", "of": {"calculation": "magnetocrystalline anisotropy", "settings": {"functional": "r2SCAN", "self-consistent": true}}, "method": {"name": "magnetocrystalline anisotropy, for the crystal as relaxed in r²SCAN", "program": "dft"}, "notes": ["The remaining notes are on the crystal's structure and ground state.", "Without spin–orbit coupling, the gap in r²SCAN of a compound of Pb, Bi or Po can be far wider than the real one, as it is in PbTe and Bi₂Te₃.", "With spin–orbit coupling a gap in r²SCAN is usually too narrow, so it needn't be nearer the real one than the gap without.", "r²SCAN can choose the wrong magnetic order, or give one to a crystal that really has none."], "structure": {"cell": {"a": 4.735, "c": 7.57}, "sites": [["Na", "1a", 0, 0, 0], ["Li", "2d", "1/3", "2/3", 0.1647], ["Gd", "1b", 0, 0, 0.5], ["Bi", "2d", "1/3", "2/3", 0.74]], "relaxed_in": "r²SCAN", "starting_structure": "a calculated one, made by putting other elements into a structure from the Materials Project or the Crystallography Open Database and relaxing it with the learned potential PET-OMat"}, "ground_state": {"method": "r²SCAN", "program": "dft", "energy_above_hull_meV_per_atom": 0, "magnetic_order": "antiferromagnetic"}, "notes_on_the_results": {"notes": ["The anisotropy is not settled, since in the self-consistent runs with spin–orbit coupling it has next to no gap. Second variation gives K = 0.126 MJ/m³, which isn't given as a value. Spin–orbit coupling is added to the collinear state by second variation. In r²SCAN the spin moments within atomic spheres are Gd ±7.08 μB. Without spin–orbit coupling, and on a rough k-mesh, the gap is about 0.3 eV. The finest k-mesh has 1,458 points, with 163 empty bands and a smearing of 0.05 eV."]}, "run_times": {"this_calculation": ["r²SCAN single point with force-theorem magnetic anisotropy, 3 runs (12 atoms, 54 k-points, spin-polarised): from 23 s to 8.8 min (1,458-point k-mesh for the non-self-consistent bands) on 16 vCPUs (Intel Xeon), summing to 12 min.", "pymatgen, Ewald sums of magnetic dipoles: 2 s on 4 vCPUs (AMD EPYC).", "r²SCAN+SOC single point (12 atoms, 432 k-points): 4.7 min on 16 vCPUs (AMD EPYC).", "Together these used 4.4 vCPU-hours."]}}